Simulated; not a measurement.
{"formula": "KHg2AlS4", "space_group": "I222", "property": "band gap", "method": {"name": "HSE06, without phonons or spin–orbit coupling, but for the values that name the coupling", "program": "dft", "known_error": "In our tests on 150 semiconductors to which it gave 1 to 4 eV, HSE06 missed the measured gap by 0.3 eV on average, and was up to about 1 eV too narrow in ionic ones."}, "notes": ["HSE06's band edges were sought on its k-mesh, at points where the ground state's bands lie at or near their edges, and where its own levels pointed to a narrower gap. So a place that symmetry doesn't fix is usually taken from those bands, and is only rough.", "The change that spin–orbit coupling makes to the gap is from HSE06 made self-consistent with it.", "Coordinates of k are in the reciprocal axes of the conventional cell."], "structure": {"cell": {"a": 6.455, "b": 7.499, "c": 8.321}, "sites": [["K", "2a", 0, 0, 0], ["Hg", "4j", 0, 0.5, 0.185], ["Al", "2c", 0, 0, 0.5], ["S", "8k", 0.2003, 0.1807, 0.3469]], "relaxed_in": "r²SCAN+rVV10", "starting_structure": "a calculated one from the Alexandria database"}, "values": {"band_gap_eV": 2.48, "gap_type": "indirect", "valence_top_at": "near k = (0.8, 0, 0)", "conduction_bottom_at": "Γ", "least_direct_gap_eV": 2.84, "least_direct_gap_at": "Γ", "band_gap_with_spin_orbit_eV": 2.46, "least_direct_gap_with_spin_orbit_eV": 2.85}, "ground_state": {"method": "r²SCAN+rVV10", "program": "dft", "energy_above_hull_meV_per_atom": 33, "band_gap_eV": 1.78, "band_gap_with_spin_orbit_eV": 1.78, "magnetic_order": "none"}, "run_times": {"this_property": ["HSE06 single point with band energies, 2 runs (8 atoms): 10 s (3×3×3 k-mesh, bands at 2 k-points) and 15 s (45 k-points, bands at 5 k-points) on 16 vCPUs (Intel Xeon).", "HSE06+SOC single point with band energies (8 atoms, 3×3×3 k-mesh, bands at 2 k-points): 2.2 min on 16 vCPUs (Intel Xeon).", "Together these used 41 vCPU-minutes."]}}